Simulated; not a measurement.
{"formula": "SrMg2Zn2", "space_group": "C2/m", "property": "relaxed structure and formation energy", "method": {"name": "r²SCAN", "program": "dft", "known_error": "On alloys and other crystals with few anions or none in our tests, it missed measured formation enthalpies by 0.05 eV per atom and volumes by 1.5% on average. Its competing phases and elements may have used any of our builds. Put on one zero, their energies agreed within 0.13 meV per atom in nine of ten, but about one magnetic run in fifty ended in another state."}, "notes": ["A learned potential took the relaxation's first steps, and DFT finished it. No distortion of lower symmetry was looked for, except any that an order of spins or orbitals brings, so the crystal may be unstable against one.", "The hull is built from a list of measured and predicted phases of these elements, in the same method. Most of those were relaxed by a learned potential and then loosely by DFT, which in a few left the potential's cell as it was.", "The states at the Fermi level are averaged over about 0.1 eV.", "The formation energy is relative to fcc Sr (ferromagnetic in r²SCAN, unlike the real metal; the moments lower that metal by about 8 meV per Sr atom), hcp Mg and hcp Zn."], "structure": {"cell": {"a": 11.294, "b": 4.353, "c": 5.298, "beta": 105.69}, "sites": [["Sr", "2a", 0, 0, 0], ["Mg", "4i", 0.3424, 0, 0.4278], ["Zn", "4i", 0.269, 0, 0.886]], "relaxed_in": "r²SCAN", "before_relaxation": {"source": "a calculated one from the Alexandria database", "space_group": "C2/m", "cell": {"a": 11.38, "b": 4.376, "c": 5.302, "beta": 105.47}, "sites": [["Sr", "2a", 0, 0, 0], ["Mg", "4i", 0.3477, 0, 0.4301], ["Zn", "4i", 0.2691, 0, 0.8822]]}}, "values": {"formation_energy_eV_per_atom": -0.15, "energy_above_hull_meV_per_atom": 28, "cohesive_energy_eV_per_atom": 1.78, "band_gap_eV": 0.0, "states_at_fermi_level_per_eV_per_atom": 0.61, "unenhanced_sommerfeld_coefficient_mJ_per_K2_per_mol_of_atoms": 1.44, "density_g_per_cm3": 3.54, "volume_Å3_per_atom": 25.08, "magnetic_order": "none", "dimensions_of_bonding": 3, "is_polar": false, "nearest_neighbours_Å": {"Zn–Zn": 2.58, "Mg–Zn": 2.76, "Sr–Zn": 3.25}, "neighbours": {"Sr": "6 Zn (2 at 3.25 and 4 at 3.32 Å) and 10 Mg (4 at 3.77, 4 at 3.90 and 2 at 3.92 Å)", "Mg": "4 Zn (1 at 2.76, 1 at 2.77 and 2 at 2.82 Å), 3 Mg (2 at 3.25 and 1 at 3.43 Å) and 5 Sr (2 at 3.77, 2 at 3.90 and 1 at 3.92 Å)", "Zn": "2 Zn at 2.58 Å, 4 Mg (1 at 2.76, 1 at 2.77 and 2 at 2.82 Å) and 3 Sr (1 at 3.25 and 2 at 3.32 Å)"}, "lowest_mixture_of_other_formulas": [{"formula": "SrMg2Zn", "space_group": "Cmcm", "share_of_atoms": 0.579, "formation_energy_eV_per_atom": -0.156, "structure_is_from": "Alexandria"}, {"formula": "SrMgZn5", "space_group": "Pnma", "share_of_atoms": 0.338, "formation_energy_eV_per_atom": -0.232, "structure_is_by_analogy": true}, {"formula": "SrMg9Zn2", "space_group": "I4_1/amd", "share_of_atoms": 0.083, "formation_energy_eV_per_atom": -0.096, "structure_is_from": "Alexandria"}], "energy_above_that_mixture_meV_per_atom": 26}, "notes_on_the_results": {"notes": ["The crystal lies 28 meV per atom above another structure of this formula, one from OQMD in space group I4/mmm. That structure has a formation energy of −0.178 eV per atom and 24.0 Å³ per atom, and is listed with 5 atoms in its primitive cell. On its own mesh of k-points, that structure's gap is zero in r²SCAN.", "No lower state came from starting with parallel spins."]}, "run_times": {"relaxation_and_ground_state": ["The learned potential PET-MAD, first guess at the structure, which DFT may not use (5 atoms): 15 s on 4 vCPUs (AMD EPYC).", "r²SCAN single point, 5 runs (5 atoms): from 11 s (240 k-points, light settings) to 17 s (768 k-points) on 4 vCPUs, summing to 75 s.", "r²SCAN relaxation, 2 runs (5 atoms, 6 steps): 6 s (336 k-points) and 10 s (768 k-points) on 16 vCPUs (AMD EPYC).", "r²SCAN single point with band energies (5 atoms, 360 k-points, bands at 506 k-points): 5 s on 16 vCPUs (AMD EPYC).", "Together these used 12 vCPU-minutes."]}}